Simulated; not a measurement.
{"step": "Ta((CH3)3CN)(N(CH3)2)2* → Ta(N(CH3)2)2* + (CH3)3CN*", "face": "Al₃Ta(110)", "about": "Part of a network of reactions for the thermal atomic layer deposition of Al3Ta on itself. The slab was cut from the crystal at rev-vdW-DF2's lattice (a = 3.846, c = 8.550 Å), and is 8.1 Å thick, with its lowest 57% of atoms held and Al outermost. In rev-vdW-DF2 it had the lowest surface energy of 23 endings of 9 low-index faces that aren't polar, each in its smallest cell, at chemical potentials midway between those of the film's equilibria with its two neighbouring solids. In rev-vdW-DF2's tests of this slab with Cl, CO and an adatom, a finer k-mesh than the energies' moved an energy of adsorption by up to 0.01 eV (0.7%), a wider cell (where the site was the same) by 0.01 eV (0.6%), and more held layers by 0.04 eV (2.3%), where the percentages are of those energies' mean size.", "method": "Plane-wave PAW DFT in our DFT code. rev-vdW-DF2 made the structures and vibrations, from starts that learned potentials proposed, and r²SCAN+rVV10, optB88-vdW and RPBE are single points on those structures. optB88-vdW is close kin to rev-vdW-DF2, so their agreement shows little, and RPBE has no dispersion, so it binds large fragments too weakly. A star marks what is adsorbed. Each fragment is alone in its cell on a clean face, where a film that grows is crowded and rough. Energies are electronic, with no zero-point energy unless they say so. The slab is Al88Ta24, with its lowest 64 atoms held, in a cell of 1.86 nm² by 27.5 Å, with a dipole correction. Its k-mesh is 2×2 shifted for structures and 3×3 shifted for energies, which are extrapolated from a Gaussian smearing of 0.2 eV. Each energy had a search for lower electronic states. rev-vdW-DF2's also tested for a magnet, and the other methods have spin only where it found one. Wavenumbers are with the slab held still, so by the reduced mass the stretch of a bond to one of its atoms is too low, by up to about half where that atom is much the lighter. Reactants and products are each at their lowest found, and apart, from runs that aren't among those timed here. Atoms count as bonded within 1.22 times the sum of their covalent radii plus 0.1 Å, and hollows of different stacking aren't told apart.", "search": "The learned potential PET-MAD began 18 scans and 40 guesses with the bonds half made, and refined the lowest, which it also tried at 24 other places. Another learned potential climbed from 32 copies of the lowest tops. DFT tried 3 of the lowest paths, and a lower one may exist. Moves between sites and conformers are taken to be faster than the step. One calculator jumped between all these structures, which is the likely cause of any warning on its trajectory's energy.", "known_errors": ["Against 15 barriers of small molecules on Ru, Rh, Ir and NiAl, derived from measurements (three are those of functionals that match molecular beams, one of them RPBE), the mean absolute error was 0.41 eV (46% of the mean size) in rev-vdW-DF2, 0.50 (55%) in r²SCAN+rVV10, 0.35 (39%) in optB88-vdW and 0.16 (18%) in RPBE. On average rev-vdW-DF2 put the 7 from the gas 0.56 eV (77%) too low, the 5 splittings on the surface 0.29 eV (31%) too low and the 3 recombinations 0.28 eV (22%) too high. In rev-vdW-DF2, 29 differences between them of over 0.2 eV (0.87 on average) were 58% off, and 86% had the right sign. So rev-vdW-DF2 missed our pass mark (0.2 eV and 25%, with differences under 50% off and 85% right in sign). RPBE met it. Trends between faces are barely tested. No measured case had a halogen, a precursor or a large ligand, or was on Mo or a silicide.", "In all 26 whole reactions that were checked against tabulated enthalpies (of metal halides, carbonyls and RuO₄), all four methods put the way from the gaseous precursor to the film too far uphill, by a mean 1.6 to 1.9 eV a molecule (47% to 57% of the mean size). Their spread doesn't show this error, and how it's shared among the steps is unknown.", "A random 162 steps were searched again on PET-MAD alone, about three times as hard and from another seed. In rev-vdW-DF2 its top was over 0.1 eV lower (about 14% of a typical barrier) in 24, and that much higher in 11. Only 10 of the lower ones were converged saddles that lead to the products, and those were at most 0.5 eV lower.", "As a test of the program alone, VASP made r²SCAN+rVV10 single points on the same structures for 1099 steps of smaller fragments without spin. Its barriers differed from our DFT code's by a mean 0.004 eV (0.6% of their mean size), and by at most 0.03."], "outcome": "The top is a saddle that was converged on DFT's forces, with a negative curvature along its mode. DFT relaxations from its two sides gave the structures before and after it. Those could stop at 0.05 eV/Å, so either may be a shelf and no true minimum.", "top_above_the_reactants_eV": {"rev-vdW-DF2": 1.25, "r²SCAN+rVV10": 1.39, "optB88-vdW": 1.22, "RPBE": 1.49, "range": "0.27 eV, 20% of their mean size (0.17 eV without RPBE)"}, "reaction_energy_eV": {"rev-vdW-DF2": 0.35, "r²SCAN+rVV10": 0.44, "optB88-vdW": 0.36, "RPBE": 0.52, "range": "0.17 eV, 41% of their mean size (0.09 eV without RPBE)", "signs": "agree"}, "rates": {"about": "By transition-state theory, at kT/h over the highest in free energy of the top and the two sides, with no tunnelling, diffusion or count of equivalent paths. Where two fragments meet, a constant is per site, and is to be multiplied by both coverages. The adsorbate's atoms vibrate harmonically on a rigid slab, with imaginary modes and those under 50 cm⁻¹ raised to that, which understates the entropy of what is loosely bound.", "°C": [200, 300, 400], "forward": {"rev-vdW-DF2_zero_point_change_to_the_top_eV": -0.03, "rev-vdW-DF2_prefactor_over_the_top_at_300_°C_per_s": "8.6e+11", "log10_rate_constant_per_s": {"rev-vdW-DF2": [-1.1, 1.2, 2.8], "r²SCAN+rVV10": [-2.6, 0.0, 1.8], "optB88-vdW": [-0.8, 1.5, 3.0], "RPBE": [-3.6, -0.9, 1.0], "range": [2.8, 2.4, 2.0], "range_without_RPBE": [1.8, 1.5, 1.2]}}, "backward": {"rev-vdW-DF2_zero_point_change_to_the_top_eV": 0.02, "rev-vdW-DF2_prefactor_over_the_top_at_300_°C_per_s": "3.2e+11", "log10_rate_constant_per_s": {"rev-vdW-DF2": [1.7, 3.4, 4.6], "r²SCAN+rVV10": [1.2, 3.0, 4.2], "optB88-vdW": [2.1, 3.8, 4.9], "RPBE": [1.0, 2.8, 4.1], "range": [1.1, 1.0, 0.8], "range_without_RPBE": [0.9, 0.8, 0.7]}}}, "in_rev-vdW-DF2": {"apart": {"Ta((CH3)3CN)(N(CH3)2)2*": "Ta to 4 Al and 1 Ta; N to 1 Al (×2)", "Ta(N(CH3)2)2*": "Ta to 4 Al and 1 Ta; N to 1 Al (×2)", "(CH3)3CN*": "N to 2 Al and 1 Ta"}, "along_the_path": {"before": {"eV_against_the_top_on_the_structures_mesh": -1.12, "parting_Ta1–N15_Å": 1.93, "bonded": "Ta to 4 Al and 1 Ta; N to 1 Al (×3)"}, "top": {"eV_against_the_top_on_the_structures_mesh": 0.0, "parting_Ta1–N15_Å": 3.11, "bonded": "Ta to 4 Al and 1 Ta; N to 2 Al; N to 1 Al (×2)"}, "after": {"eV_against_the_top_on_the_structures_mesh": -0.55, "parting_Ta1–N15_Å": 4.31, "bonded": "Ta to 4 Al and 1 Ta; N to 2 Al and 1 Ta; N to 1 Al (×2)"}}, "at_the_top": {"bonds_to_the_slab_Å": {"Ta1–Ta(s)": [2.64], "Ta1–Al(s)": [2.76, 2.85, 2.86, 2.89], "N15–Al(s)": [1.9, 1.92], "N20–Al(s)": [2.03], "N29–Al(s)": [2.07]}, "own_bonds_Å": {"C2–C6": 1.54, "C6–C7": 1.54, "C6–C11": 1.54, "C6–N15": 1.49, "Ta1–N20": 2.2, "C16–N20": 1.49, "N20–C21": 1.48, "Ta1–N29": 2.18, "C25–N29": 1.48, "N29–C30": 1.48}, "bader_charge_e": -2.49, "bader_charges_e": {"Ta1": 0.57, "C2": 0.01, "C6": 0.37, "C7": 0.02, "C11": 0.01, "N15": -1.76, "C16": 0.28, "N20": -1.34, "C21": 0.27, "C25": 0.29, "N29": -1.34, "C30": 0.28}, "work_function_eV": {"clean": 4.01, "with_it": 3.41}, "d_band_centre_of_the_bonded_atoms_when_clean_eV": 0.47, "largest_move_of_a_slab_atom_Å": 0.25, "wavenumbers_cm-1": "7 58 76 80 92 103 114 134 136 144 154 155 188 207 220 230 243 245 247 271 274 277 286 293 306 341 359 375 386 398 446 489 490 496 551 757 879 883 886 890 911 925 999 1002 1006 1006 1065 1066 1080 1087 1117 1118 1146 1183 1189 1191 1198 1327 1337 1363 1371 1374 1397 1399 1408 1411 1414 1416 1418 1429 1431 1433 1435 1439 1441 1445 1453 1462 2840 2852 2883 2894 2912 2916 2919 2926 2929 2936 2944 2973 2980 2987 2994 2998 3001 3002 3002 3020 3049", "structure_Å": "Ta1 0.00 0.00 1.35; C2 0.52 4.50 2.94; H3 1.46 4.01 2.62; H4 0.36 5.35 2.26; H5 0.67 4.90 3.96; C6 -0.67 3.53 2.89; C7 -0.44 2.40 3.90; H8 0.26 1.65 3.49; H9 -1.38 1.89 4.15; H10 -0.01 2.77 4.84; C11 -1.93 4.31 3.34; H12 -2.07 5.20 2.71; H13 -2.82 3.68 3.26; H14 -1.83 4.64 4.38; N15 -0.87 2.98 1.53; C16 -2.11 -1.74 2.93; H17 -3.16 -2.10 2.96; H18 -1.80 -1.50 3.96; H19 -1.48 -2.55 2.55; N20 -2.01 -0.54 2.06; C21 -2.95 0.46 2.60; H22 -2.81 1.43 2.11; H23 -4.00 0.12 2.48; H24 -2.79 0.59 3.69; C25 2.62 1.12 2.94; H26 3.72 1.08 2.90; H27 2.31 0.99 3.99; H28 2.30 2.12 2.59; N29 2.05 0.06 2.07; C30 2.57 -1.23 2.58; H31 3.68 -1.21 2.62; H32 2.20 -1.41 3.61; H33 2.25 -2.06 1.94; Ta(s) 0.10 -0.15 -1.28; Al(s) -0.09 -2.62 0.13; Al(s) 0.40 2.48 0.21; Al(s) 2.52 0.63 0.13; Al(s) -2.36 -1.01 0.12; Al(s) -1.85 3.96 0.19"}}, "notes": ["Whatever has over nine atoms other than H is in a wider cell than the rest. Each energy is taken against its own cell's clean slab."], "doubts": ["Some of these results are doubtful; see the notes after them."], "notes_on_the_results": {"doubts": ["On a rigid slab the saddle has no imaginary mode, so its lowest one is left out of the rates."]}, "run_times": ["a search for a fragment's poses with the learned potential PET-MAD (145 atoms): 1,329 s on 16 vCPUs (Intel Xeon).", "a search for a step's saddles with the learned potential PET-MAD (145 atoms): 2,108 s on 16 vCPUs (Intel Xeon).", "rev-vdW-DF2 search for a saddle and its ends in our DFT code, with the learned potential PET-MAD choosing the steps (145 atoms): 1,616 s on 16 vCPUs (AMD EPYC).", "rev-vdW-DF2 relaxation of a slab in our DFT code (112 atoms): 74 s on 16 vCPUs (AMD EPYC).", "rev-vdW-DF2 single point on a slab in our DFT code, with a search for lower electronic states, 2 runs (112 atoms): 42 to 577 s each on 16 vCPUs (AMD EPYC).", "r²SCAN+rVV10 single point on a slab in our DFT code, with a search for lower electronic states, 2 runs (112 to 145 atoms): 257 to 424 s each on 16 vCPUs (AMD EPYC, Intel Xeon).", "optB88-vdW single point on a slab in our DFT code, with a search for lower electronic states, 2 runs (112 to 145 atoms): 103 to 130 s each on 16 vCPUs (AMD EPYC).", "RPBE single point on a slab in our DFT code, with a search for lower electronic states, 2 runs (112 to 145 atoms): 89 to 98 s each on 16 vCPUs (AMD EPYC, Intel Xeon).", "searches for saddles and their ends with a learned potential, and not DFT (145 atoms): 10 s on one shared H100.", "a run of our DFT code that needed more memory (145 atoms): 262 s on 16 vCPUs (AMD EPYC).", "rev-vdW-DF2 single point on a slab in our DFT code, with a search for lower electronic states (145 atoms): 256 s on 32 vCPUs (AMD EPYC).", "rev-vdW-DF2 force constants of an adsorbate by finite differences in our DFT code, 6 runs (145 atoms): 899 to 2,560 s each on 16 vCPUs (AMD EPYC, Intel Xeon)."]}